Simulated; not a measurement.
{"formula": "Sc2FeSnSi", "space_group": "C2/m", "property": "magnetic moments under pressure", "method": {"name": "r²SCAN, from cells of slightly less and more volume with the shape and atoms relaxed, at 0 K", "program": "dft", "known_error": "In our tests of r²SCAN on three strongly magnetic metals, the net moment's fall with pressure was within 12% of the measured one in two of them, but three times too small in YFe₂, and in 29 crystals whose d ln m/d ln V was 1 or more, another meta-GGA found no magnetic order in half, and typically differed by a factor of two in the rest."}, "notes": ["The values leave out spin–orbit coupling.", "The remaining notes are on the crystal's structure and ground state.", "r²SCAN puts the magnetic metals Cr, Fe and Co too low in energy beside many of their compounds, so one that has been made can seem unstable, most of all where that element is among its competing phases.", "r²SCAN can give a metal moments that are too large, or that the real one lacks, and can choose the wrong order."], "caution": "The crystal's structure or ground state is in some doubt; see the notes after the results.", "structure": {"cell": {"a": 10.297, "b": 4.08, "c": 10.082, "beta": 118.45}, "sites": [["Sc", "4i", 0.0022, 0, 0.3457], ["Sc", "4i", 0.1873, 0, 0.1283], ["Fe", "4i", 0.2667, 0, 0.6187], ["Sn", "4i", 0.473, 0, 0.1274], ["Si", "4i", 0.3564, 0, 0.4369]], "relaxed_in": "r²SCAN", "starting_structure": "a calculated one from the Open Quantum Materials Database"}, "values": {"log_moment_slope_with_log_volume": 1.53, "hydrostatic_bulk_modulus_GPa": 92.9}, "ground_state": {"method": "r²SCAN", "program": "dft", "energy_above_hull_meV_per_atom": 54, "magnetic_order": "antiferromagnetic"}, "notes_on_the_results": {"notes": ["With 2% less and more volume (steps of 0.02 in ln V), and the shape and atoms relaxed, in the same magnetic order, the pressure changes by +1.94 and −1.78 GPa, which is a bulk modulus of 92.9 GPa. Each 1% of volume changes a by 0.33%, b by 0.33% and c by 0.34%, and the angles too.", "The integral of the spin density's size, which is 0.60 μB per atom, changes by −3.19% when squeezed and by +2.93% when stretched, so d ln m/d ln V is 1.53.", "The remaining notes are on the crystal's structure and ground state.", "In its magnetic order, a distortion strains the crystal by up to 0.4% and shifts atoms by up to 0.03 Å, which is averaged out in the structure that is given."]}, "run_times": {"this_property": ["r²SCAN relaxation in a fixed cell, 9 runs (20 atoms, 270 k-points, spin-polarised): from 2.2 min (2 steps) to 6.8 min (5 steps) on 16 vCPUs, summing to 34 min."]}}